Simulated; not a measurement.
{"formula": "La6AlSb2", "space_group": "P-62m", "property": "relaxed structure and formation energy", "method": {"name": "r²SCAN+rVV10", "program": "dft", "known_error": "On compounds with a large volume per atom in our tests, it missed measured formation enthalpies by 0.06 eV per atom and volumes by 1.7% on average. Its competing phases and elements may have used any of our builds. Put on one zero, their energies agreed within 0.13 meV per atom in nine of ten, but about one magnetic run in fifty ended in another state."}, "notes": ["A learned potential took the relaxation's first steps, and DFT finished it. No distortion of lower symmetry was looked for, except any that an order of spins or orbitals brings, so the crystal may be unstable against one.", "The values with spin–orbit coupling rest on a further run, with no atom moved and the spins started along c. All the others leave it out.", "The hull is built from a list of measured and predicted phases of these elements, in the same method. Most of those were relaxed by a learned potential and then loosely by DFT, which in a few left the potential's cell as it was.", "The states at the Fermi level are averaged over about 0.1 eV.", "A label such as La1 counts that element's sites, in the structure's order.", "The formation energy is relative to double hcp La, fcc Al and rhombohedral Sb.", "Our list of phases has no other structure of this formula, so none was compared.", "r²SCAN+rVV10 can give a metal moments that are too large, or that the real one lacks, and can choose the wrong order."], "structure": {"cell": {"a": 8.663, "c": 4.62}, "sites": [["La", "3f", 0.4125, 0, 0], ["La", "3g", 0.7523, 0, 0.5], ["Al", "1a", 0, 0, 0], ["Sb", "2d", "1/3", "2/3", 0.5]], "relaxed_in": "r²SCAN+rVV10", "before_relaxation": {"source": "a calculated one from the Alexandria database", "space_group": "P-62m", "cell": {"a": 8.637, "c": 4.509}, "sites": [["La", "3f", 0.429, 0, 0], ["La", "3g", 0.7509, 0, 0.5], ["Al", "1a", 0, 0, 0], ["Sb", "2d", "1/3", "2/3", 0.5]]}}, "values": {"formation_energy_eV_per_atom": -0.816, "energy_above_hull_meV_per_atom": 22, "cohesive_energy_eV_per_atom": 4.67, "band_gap_eV": 0.0, "states_at_fermi_level_per_eV_per_atom": 0.51, "unenhanced_sommerfeld_coefficient_mJ_per_K2_per_mol_of_atoms": 1.21, "density_g_per_cm3": 6.11, "volume_Å3_per_atom": 33.36, "magnetic_order": "ferromagnetic", "kind_of_order_is_decided_in_this_method": true, "net_moment_μB_per_formula_unit": 6.32, "formation_energy_with_spin_orbit_eV_per_atom": -0.818, "band_gap_with_spin_orbit_eV": 0.0, "states_at_fermi_level_with_spin_orbit_per_eV_per_atom": 0.47, "dimensions_of_bonding": 3, "is_polar": false, "nearest_neighbours_Å": {"La–Al": 3.15, "La–Sb": 3.32}, "neighbours": {"La1": "4 Sb at 3.49 Å, 1 Al at 3.57 Å and 6 La (2 at 3.74 and 4 at 3.88 Å)", "La2": "2 Al at 3.15 Å, 2 Sb at 3.32 Å and 8 La (2 at 3.72, 2 at 3.74 and 4 at 3.88 Å)", "Al": "9 La (6 at 3.15 and 3 at 3.57 Å) [tricapped trigonal prism]", "Sb": "9 La (3 at 3.32 and 6 at 3.49 Å)"}, "lowest_mixture_of_other_formulas": [{"formula": "La2Sb", "space_group": "I4/mmm", "share_of_atoms": 0.667, "formation_energy_eV_per_atom": -1.091, "structure_is_from": "the Materials Project"}, {"formula": "La3Al", "space_group": "P6_3/mmc", "share_of_atoms": 0.222, "formation_energy_eV_per_atom": -0.265, "structure_is_from": "the Materials Project"}, {"formula": "LaAl", "space_group": "Cmcm", "share_of_atoms": 0.111, "formation_energy_eV_per_atom": -0.467, "structure_is_from": "the Materials Project"}], "energy_above_that_mixture_meV_per_atom": 22}, "run_times": {"relaxation_and_ground_state": ["The learned potential PET-MAD, first guess at the structure, which DFT may not use (9 atoms): 16 s on 4 vCPUs (Intel Xeon).", "r²SCAN+rVV10 single point, 3 runs (9 atoms): from 20 s (225 k-points, light settings) to 45 s (225 k-points, spin-polarised, light settings) on 4 vCPUs (AMD EPYC), summing to 98 s.", "r²SCAN+rVV10 single point, 14 runs (spin-polarised): from 19 s (9 atoms, 250 k-points, light settings) to 1.8 min (18 atoms, 198 k-points) on 16 vCPUs (AMD EPYC), summing to 9.7 min.", "r²SCAN+rVV10 relaxation, 3 runs (spin-polarised, 6 steps): from 34 s (9 atoms, 200 k-points) to 2.9 min (18 atoms, 72 k-points) on 16 vCPUs (AMD EPYC), summing to 5.0 min.", "r²SCAN+rVV10 single point (9 atoms, 225 k-points, spin-polarised, light settings): 2.9 min on 4 vCPUs (AMD EPYC).", "r²SCAN+rVV10 single point with band energies (9 atoms, 396 k-points, bands at 88 k-points, spin-polarised): 48 s on 16 vCPUs (AMD EPYC).", "r²SCAN+rVV10 single point with density of states (9 atoms, 112 k-points, 896-point k-mesh for the density of states, spin-polarised): 26 s on 16 vCPUs (AMD EPYC).", "r²SCAN+rVV10+SOC single point with density of states (9 atoms, 112 k-points, 896-point k-mesh for the density of states): 78 s on 16 vCPUs (AMD EPYC).", "Together these used 4.9 vCPU-hours."]}}